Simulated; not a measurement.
{"formula": "Sr2TiO4", "space_group": "I4/mmm", "property": "phonon spectrum", "method": {"name": "harmonic phonons by finite displacements in r²SCAN", "program": "The DFT code for the forces and phonopy 4.13 for the interpolation, with our own scripts for the force constants and sums", "known_error": "In our tests of r²SCAN on insulators without moments, the highest optical frequency at Γ, without any longitudinal shift, was typically 1.3% from the measured one (91 crystals) and the entropy at 298 K 1.2% (62), with nine in ten within about 6 and 4%, but one soft polar mode was 30% too low."}, "notes": ["The force constants are from frozen waves at 10 distinct wavevectors, on a superlattice that is at least 10 Å across.", "The LO–TO splitting is from Born charges and ε∞ found by perturbation theory with r²SCAN.", "The optical frequencies at Γ are without the shift of the longitudinal modes.", "The sums over the modes are given whether or not the crystal survives to each temperature, and leave out anharmonicity and thermal expansion.", "An instability between the calculated wavevectors could be missed, as could a weak one to a uniform strain.", "The Debye temperature is that of a Debye spectrum with the same mean frequency, and can lie far from the usual one, which rests on the sound waves.", "The dispersion's lines are in the reciprocal axes of the conventional cell, and run from Γ up to the wave that doubles the primitive cell. A point with * is interpolated, which is least sure for the lowest branches, and can make a real mode imaginary. At ζ = 0 the longitudinal modes have their shift for that direction.", "Wavevectors q are in the reciprocal axes of the conventional cell.", "The remaining notes are on the crystal's structure and ground state.", "The gap in r²SCAN is typically 20 to 30% too narrow, by our tests."], "caution": "The crystal's structure or ground state is in some doubt; see the notes after the results.", "values": {"has_imaginary_modes": false, "highest_frequency_cm-1": 822, "optical_frequencies_at_gamma_cm-1": [117, 117, 135, 135, 188, 188, 204, 215, 243, 243, 279, 279, 312, 349, 490, 546, 546, 564], "highest_longitudinal_frequency_at_gamma_cm-1": 727, "frequencies_at_zone_boundary_cm-1": {"q = (0, 0, 1)": [71, 71, 101, 101, 145, 145, 156, 171, 191, 191, 201, 257, 257, 257, 257, 311, 469, 547, 547, 613, 620], "q = (1/2, 0, 1/2)": [85, 105, 108, 134, 147, 160, 165, 192, 199, 233, 272, 281, 303, 349, 393, 431, 447, 488, 512, 544, 768], "q = (1/2, 1/2, 0)": [99, 114, 116, 131, 132, 142, 149, 170, 212, 227, 276, 289, 415, 419, 422, 437, 473, 476, 487, 535, 822]}, "dispersion_cm-1": {"(ζ, 0, 0)": {"ζ = 0": [0, 0, 0, 117, 117, 135, 175, 188, 204, 215, 237, 243, 279, 279, 312, 349, 462, 490, 547, 564, 727], "ζ = 1/4*": [75, 80, 109, 114, 124, 158, 169, 191, 192, 245, 260, 272, 284, 294, 354, 375, 479, 482, 534, 539, 767], "ζ = 1/2": [84, 106, 107, 141, 143, 165, 165, 182, 192, 233, 281, 288, 305, 349, 381, 428, 463, 481, 512, 543, 768], "ζ = 3/4*": [79, 99, 101, 117, 167, 168, 170, 170, 207, 234, 235, 263, 278, 298, 357, 372, 459, 511, 540, 546, 740], "ζ = 1": [71, 71, 101, 101, 145, 145, 156, 171, 191, 191, 201, 257, 257, 257, 257, 311, 469, 547, 547, 613, 620]}, "(ζ, ζ, 0)": {"ζ = 0": [0, 0, 0, 117, 117, 135, 175, 188, 204, 215, 237, 243, 279, 279, 312, 349, 462, 490, 547, 564, 727], "ζ = 1/8*": [56, 59, 94, 108, 122, 158, 163, 205, 230, 237, 243, 247, 275, 290, 349, 352, 468, 486, 543, 547, 753], "ζ = 1/4": [86, 92, 113, 120, 126, 170, 185, 192, 213, 224, 268, 300, 352, 352, 363, 389, 471, 472, 515, 546, 792], "ζ = 3/8*": [101, 107, 120, 126, 135, 158, 172, 174, 209, 219, 279, 295, 386, 414, 425, 440, 448, 453, 506, 540, 815], "ζ = 1/2": [99, 114, 116, 131, 132, 142, 149, 170, 212, 227, 276, 289, 415, 419, 422, 437, 473, 476, 487, 535, 822]}, "(0, 0, ζ)": {"ζ = 0": [0, 0, 0, 117, 117, 135, 135, 188, 188, 204, 236, 243, 243, 279, 279, 312, 488, 547, 547, 564, 661], "ζ = 1/4*": [25, 25, 46, 115, 115, 137, 137, 188, 188, 201, 233, 243, 243, 277, 277, 312, 485, 547, 547, 569, 657], "ζ = 1/2": [47, 47, 91, 110, 110, 141, 141, 189, 189, 193, 224, 246, 246, 272, 272, 312, 478, 547, 547, 582, 648], "ζ = 3/4*": [64, 64, 104, 104, 130, 144, 144, 183, 191, 191, 210, 250, 250, 265, 265, 311, 472, 547, 547, 598, 634], "ζ = 1": [71, 71, 101, 101, 145, 145, 156, 171, 191, 191, 201, 257, 257, 257, 257, 311, 469, 547, 547, 613, 620]}}, "density_of_states": {"bin_width_cm-1": 50, "percent_of_modes": [0, 6, 17, 16, 10, 12, 3, 7, 7, 7, 10, 1, 0, 0, 1, 3, 1]}, "mean_frequency_cm-1": 300, "mean_frequency_by_element_cm-1": {"Sr": 138, "Ti": 317, "O": 376}, "debye_temperature_of_the_mean_frequency_K": 575, "widest_gap_cm-1": 7, "branch_groups": [{"branches": 20, "range_cm-1": [0, 613], "kinetic_energy_percent": {"O": 55, "Sr": 30, "Ti": 15}}, {"branches": 1, "range_cm-1": [620, 822], "kinetic_energy_percent": {"O": 94}}], "zero_point_energy_meV_per_atom": 55.7, "vibrational_free_energy_meV_per_atom": {"50 K": 56, "100 K": 54, "200 K": 43, "298 K": 23, "600 K": -75, "1000 K": -262}, "vibrational_entropy_J_per_K_mol_atoms": {"50 K": 1.4, "100 K": 5.9, "200 K": 15.3, "298 K": 22.8, "600 K": 38.4, "1000 K": 50.7}, "isochoric_heat_capacity_J_per_K_mol_atoms": {"50 K": 3.6, "100 K": 9.8, "200 K": 17.1, "298 K": 20.5, "600 K": 23.6, "1000 K": 24.4}, "isochoric_specific_heat_at_298_K_J_per_g_K": 0.499, "mean_on_site_force_constant_N_per_m": {"Sr": 118, "Ti": 337, "O": 162}, "rms_displacement_along_one_axis_at_298_K_Å": {"Sr": 0.079, "Ti": 0.063, "O": 0.087}, "rms_displacement_along_one_axis_at_0_K_Å": {"Sr": 0.04, "Ti": 0.038, "O": 0.06}, "rms_displacement_by_axis_at_298_K_Å": {"Sr": {"c": 0.066, "perpendicular to c": 0.085}, "Ti": {"c": 0.072, "perpendicular to c": 0.058}, "O": {"c": 0.081, "perpendicular to c": 0.089}}}, "measured": ["Measured: heat capacity 34.34 cal/(mol K) (298 K).", "Measured: heat capacity 143.6 J/(mol K) (298.16 K).", "Measured: highest zone-centre phonon 578 cm⁻¹ (powder, Raman).", "Measured: standard entropy 159 J/(mol K) (tetragonal, 298 K).", "Measured: standard entropy 22.7 J/(K·mol of atoms) (298.16 K, low-temperature calorimetry)."], "structure": {"cell": {"a": 3.889, "c": 12.586}, "sites": [["Sr", "4e", 0, 0, 0.3547], ["Ti", "2a", 0, 0, 0], ["O", "4c", 0, 0.5, 0], ["O", "4e", 0, 0, 0.1578]], "relaxed_in": "r²SCAN", "starting_structure": "a measured one from the Crystallography Open Database"}, "ground_state": {"method": "r²SCAN", "program": "dft", "energy_above_hull_meV_per_atom": 0, "magnetic_order": "none"}, "notes_on_the_results": {"notes": ["The zone's boundary is listed only where a wave doubles the cell. The softest mode there has 66% of its kinetic energy on Sr and 24% on Ti, and moves the atoms mostly perpendicular to c. Ti moves furthest.", "The remaining notes are on the crystal's structure and ground state.", "Learned potentials relaxed some other structures of this formula and put them higher, and DFT didn't calculate them, so one may still be lower."]}, "run_times": {"this_property": ["r²SCAN single point, 17 runs: from 14 s (7 atoms, 256 k-points) to 91 s (14 atoms, 128 k-points) on 4 vCPUs (Intel Xeon), summing to 18 min.", "r²SCAN single point, 32 runs: from 8 s (14 atoms, 128 k-points) to 85 s (28 atoms, 64 k-points) on 16 vCPUs, summing to 21 min.", "r²SCAN DFPT permittivity and Born charges with their ground state (7 atoms, 147 k-points, 256-point k-mesh for the field's response in a reduced basis): 1.8 min on 4 vCPUs (AMD EPYC).", "phonopy, phonon spectrum and thermal properties from given force constants (7 atoms): 3 s on 4 vCPUs (AMD EPYC).", "phonopy, phonon density of states from given force constants (7 atoms): 2 s on 4 vCPUs (AMD EPYC).", "phonopy, phonon dispersion from given force constants (7 atoms): 2 s on 4 vCPUs (AMD EPYC).", "Together these used 6.9 vCPU-hours."]}}